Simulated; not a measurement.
{"material": "amorphous SiO₂/largely crystalline HfO₂ with an oxide layer of 50% Gd and 50% Sm, at 3.6×10¹⁴ cations/cm²", "family": "thinner and thicker dipole layers between amorphous silica and largely crystalline hafnia", "design": {"dopant": "Sm", "codopant": "Gd", "share": 50, "cations": 4}, "added_cations_1e14_per_cm2": {"Gd": 1.81, "Sm": 1.81}, "method": "Learned potentials made this structure. NEP89 quenched the two films, and PET-MAD relaxed them, and then, with every mass set to 25 u, melted the middle of the stack at 5000 K, held it at 3200 K for 4.5 ps, cooled it to 1400 K in 9 ps and then to 100 K, and relaxed it. r²SCAN in VASP at 420 eV (PAW, Γ point, dipole correction) then relaxed it for up to 12 steps, towards 0.12 eV/Å. Atoms tagged 0 stayed where the potentials put them, and those tagged 2 moved as one body. A threshold shift is the vacuum step of a blank, which is the same stack with a layer of HfO₂, less this stack's. The learned potential is poor for open 4f shells, so it melted Y in place of Gd, and only the DFT relaxation tells the two apart. There Gd is trivalent, with its 4f electrons held in the core, so their levels are left out of the gap. The learned potential is poor for open 4f shells, so it melted Y in place of Sm, and only the DFT relaxation tells the two apart. There Sm is trivalent, with its 4f electrons held in the core, so their levels are left out of the gap. Our DFT code has no PAW file of Eu, Gd or Yb with 4f in the core, so VASP calculated these cells. The undoped ones are our DFT code's. The blank's layer has as many cations as this one. What HSE06 adds to the blank is taken from a blank with eight. No cell was tested for whether bonds still join the silica to the hafnia.", "check_against_measurements": "At this dose the method failed its check. With La, Al and Y, mean shifts from the blank were 0.165 V off, where predicting no shift gives 0.166, though the three came out in the measured order. From the stack with no layer, which wasn't the check's zero, they were 0.05 V off. The measured values were interpolated or scaled from other doses, and the other elements and quantities are unchecked at this one. Measured with Gd alone, in other stacks: about −0.35 V from a cap of unknown dose, though +0.11 V without the gate's silicon overlayer (Caraveo-Frescas et al., Applied Physics Letters, 2012). No measured shift was compared for Sm.", "limits": "There is no silicon channel, gate metal or fixed charge, and the layer was put at the interface by hand. The potentials have no explicit long-range electrostatics. PET-MAD's energies favour large dipoles more than r²SCAN's do, so it probably exaggerates differences between layers. The slab's free faces can set its gap. The melt's height is fixed by an assumed volume for each oxide, which the added thickness mostly repeats.", "note": "This is one small glass. Its step scatters from glass to glass by 0.6 to 1.2 V, depending on the layer, so only the mean of many is a prediction. A state's shares are of its weight inside VASP's PAW spheres, and another division would give other shares.", "caution": "Some of these results are doubtful; see the notes after them.", "zero_of_the_shifts": "The blank only adds HfO₂ to HfO₂, which should shift nothing, yet its vacuum step lies 0.21 ± 0.05 V from that of the stack with no layer, for an unknown cause. So the zero of these shifts is unsure by about that much, and those from the blank were mostly more negative than the measured ones.", "threshold_shift_of_all_cells_V": {"mean": -0.301, "standard_error": 0.076, "cells": 128, "mean_from_the_stack_with_no_layer": -0.088}, "r2SCAN": {"vacuum_step_hafnia_less_silica_eV": 1.007, "slab_gap_eV": 2.479, "highest_filled_state_shares": {"O": 0.93, "Si": 0.0, "Hf": 0.06, "Gd": 0.0, "Sm": 0.0}, "lowest_empty_state_shares": {"O": 0.52, "Si": 0.48, "Hf": 0.0, "Gd": 0.0, "Sm": 0.0}, "threshold_shift_V": -2.999, "largest_force_left_eV_per_angstrom": 0.087, "dopants": {"Gd": {"effective_coordination_number": 4.99, "oxygen_bond_angstrom": 2.238, "share_of_its_oxygens_on_Si": 0.67, "share_of_its_oxygens_on_Hf": 0.44}, "Sm": {"effective_coordination_number": 4.72, "oxygen_bond_angstrom": 2.312, "share_of_its_oxygens_on_Si": 0.56, "share_of_its_oxygens_on_Hf": 0.56}}, "Si_O_Si_bridges": 42, "oxygens_on_one_Si": 12, "O_O_bonds": 0}, "structure_from_the_learned_potentials": {"cell_angstrom": [10.5, 10.5, 28.0], "elements": "O O O Si O Si O Si O O O Si Si O Si O Si O O Si O O O Si Si O O O Si Si O Si O Si O Si O Si O Si O O Si O Si O O O O Si O O O O O O O O O O Si O Si O Si O O O O O Si O Hf Hf O Hf O O O O O O Hf O Hf Hf O Hf O Hf O O O O O Hf Hf Hf O O Hf O Hf O O O O Hf Hf O O O Hf O O O Hf O O Hf O O O Hf O O O O O O Hf O Hf O O O Hf O O Hf O O Hf O O Gd O O Sm O Gd Sm O O", "tags": "1110100110100011111010010000001110010101011001001011010100111100100011102221121221221211112211121112121211212121221211222122212121112122121212211111111111", "positions_angstrom": [[2.663, 5.88, 10.099], [4.271, 1.533, 11.927], [4.735, 0.073, 9.855], [3.048, 6.274, 8.538], [6.293, 6.892, 12.382], [3.704, 4.766, 6.073], [3.866, 1.414, 7.583], [5.335, 0.465, 11.376], [0.2, 9.046, 12.11], [5.513, 8.206, 5.458], [6.766, 1.105, 11.442], [8.765, 9.824, 6.391], [5.03, 0.634, 8.4], [2.208, 0.648, 5.634], [1.767, 9.327, 11.6], [5.496, 9.47, 12.069], [5.591, 7.952, 8.679], [8.131, 8.639, 11.73], [9.155, 0.524, 12.087], [8.962, 6.721, 6.582], [1.925, 5.732, 13.084], [8.94, 5.704, 7.862], [10.147, 10.12, 5.546], [1.867, 6.286, 11.511], [7.987, 1.631, 8.377], [7.657, 6.452, 5.611], [0.04, 3.918, 9.019], [5.44, 9.821, 7.509], [5.764, 9.775, 5.902], [8.961, 4.293, 8.658], [0.309, 0.729, 15.198], [6.544, 8.297, 11.66], [0.572, 1.386, 9.152], [3.611, 1.467, 5.983], [2.461, 5.691, 5.47], [5.925, 6.244, 13.901], [8.666, 0.412, 7.58], [9.57, 0.751, 16.196], [1.766, 6.825, 7.717], [0.638, 10.287, 9.124], [6.324, 6.992, 7.655], [8.076, 4.569, 9.955], [2.671, 1.75, 12.223], [6.371, 1.542, 8.45], [6.106, 6.777, 6.05], [7.939, 2.911, 12.677], [8.414, 3.063, 7.728], [5.112, 5.533, 5.647], [1.836, 9.696, 10.043], [1.471, 6.856, 6.108], [6.372, 8.205, 9.994], [9.775, 9.648, 9.787], [4.819, 0.511, 5.306], [2.4, 7.867, 11.849], [8.879, 8.308, 6.987], [0.274, 6.22, 11.316], [3.632, 4.993, 7.693], [3.628, 3.132, 5.66], [4.408, 0.926, 18.22], [9.989, 2.83, 11.349], [9.348, 9.628, 11.364], [2.251, 0.11, 12.431], [1.202, 9.896, 6.053], [1.726, 8.403, 5.573], [8.325, 1.816, 11.523], [1.096, 9.805, 7.657], [4.09, 7.516, 8.736], [7.354, 10.024, 5.574], [8.492, 1.667, 9.875], [1.984, 2.536, 10.925], [0.53, 2.711, 10.11], [10.402, 6.494, 5.84], [4.151, 9.411, 22.26], [9.408, 9.406, 22.272], [5.298, 0.658, 22.694], [3.17, 9.486, 18.446], [1.603, 4.108, 19.014], [0.371, 2.406, 20.875], [1.754, 7.615, 15.192], [5.623, 5.91, 20.875], [5.294, 4.16, 22.689], [6.747, 2.499, 16.992], [4.147, 5.907, 22.259], [8.153, 2.406, 20.689], [5.929, 0.497, 16.904], [1.489, 0.658, 21.157], [7.003, 4.241, 19.139], [0.574, 8.255, 16.97], [9.73, 9.915, 17.236], [8.312, 5.861, 18.68], [0.374, 9.407, 20.877], [8.149, 5.909, 20.688], [1.965, 9.702, 16.861], [9.47, 4.209, 18.609], [5.158, 1.227, 15.234], [1.483, 7.656, 21.153], [3.107, 2.44, 18.605], [0.436, 3.817, 17.255], [6.99, 7.639, 19.068], [2.857, 0.662, 22.632], [8.341, 6.07, 15.355], [0.051, 7.652, 22.687], [3.122, 5.826, 18.397], [5.293, 7.658, 22.69], [4.293, 7.55, 18.733], [7.323, 0.637, 18.893], [8.112, 0.658, 22.65], [5.67, 7.592, 17.184], [4.148, 2.407, 22.262], [4.588, 9.326, 16.892], [2.896, 5.904, 20.67], [2.04, 2.511, 16.861], [1.485, 4.156, 21.155], [2.902, 9.418, 20.672], [4.132, 6.314, 16.552], [5.629, 9.411, 20.88], [8.007, 2.616, 18.498], [4.383, 5.905, 13.853], [2.854, 4.159, 22.628], [9.405, 2.403, 22.272], [0.368, 5.905, 20.872], [8.99, 6.174, 13.455], [8.108, 7.658, 22.645], [6.739, 4.158, 21.171], [0.05, 4.155, 22.689], [7.044, 9.211, 17.037], [2.901, 2.405, 20.671], [6.804, 4.894, 14.283], [2.854, 7.66, 22.622], [9.667, 2.038, 17.28], [8.279, 9.211, 18.559], [4.134, 4.158, 18.501], [9.403, 5.904, 22.271], [1.969, 0.652, 19.128], [8.107, 4.157, 22.645], [8.157, 9.415, 20.689], [2.808, 5.98, 15.057], [0.055, 0.655, 22.692], [1.724, 7.752, 18.663], [6.743, 0.659, 21.174], [9.528, 7.535, 18.332], [5.628, 2.408, 20.881], [6.738, 7.659, 21.172], [9.58, 4.65, 15.956], [6.43, 7.308, 15.016], [9.012, 4.782, 11.834], [2.457, 2.359, 13.66], [8.098, 0.852, 15.517], [2.426, 0.976, 15.365], [7.201, 6.056, 17.071], [0.217, 7.345, 13.594], [6.858, 2.561, 14.713], [1.753, 5.346, 16.73], [9.693, 7.58, 15.563]]}, "structure_after_r2SCAN": {"cell_angstrom": [10.5, 10.5, 28.0], "elements": "O O O Si O Si O Si O O O Si Si O Si O Si O O Si O O O Si Si O O O Si Si O Si O Si O Si O Si O Si O O Si O Si O O O O Si O O O O O O O O O O Si O Si O Si O O O O O Si O Hf Hf O Hf O O O O O O Hf O Hf Hf O Hf O Hf O O O O O Hf Hf Hf O O Hf O Hf O O O O Hf Hf O O O Hf O O O Hf O O Hf O O O Hf O O O O O O Hf O Hf O O O Hf O O Hf O O Hf O O Gd O O Sm O Gd Sm O O", "tags": "1110100110100011111010010000001110010101011001001011010100111100100011102221121221221211112211121112121211212121221211222122212121112122121212211111111111", "positions_angstrom": [[2.697, 5.872, 10.087], [4.35, 1.643, 11.875], [4.747, 0.108, 9.865], [3.048, 6.274, 8.538], [6.314, 6.947, 12.279], [3.704, 4.766, 6.073], [3.866, 1.414, 7.583], [5.39, 0.532, 11.367], [0.294, 9.16, 12.049], [5.513, 8.206, 5.458], [6.826, 1.153, 11.403], [8.765, 9.824, 6.391], [5.03, 0.634, 8.4], [2.208, 0.648, 5.634], [1.865, 9.409, 11.56], [5.546, 9.542, 12.064], [5.589, 7.957, 8.679], [8.176, 8.709, 11.67], [9.199, 0.571, 12.085], [8.962, 6.721, 6.582], [1.962, 5.822, 13.039], [8.94, 5.704, 7.862], [10.147, 10.12, 5.546], [1.899, 6.351, 11.474], [7.987, 1.631, 8.377], [7.657, 6.452, 5.611], [0.04, 3.918, 9.019], [5.44, 9.821, 7.509], [5.764, 9.775, 5.902], [8.961, 4.293, 8.658], [0.376, 0.674, 15.05], [6.59, 8.373, 11.626], [0.603, 1.436, 9.074], [3.611, 1.467, 5.983], [2.461, 5.691, 5.47], [5.977, 6.298, 13.805], [8.666, 0.412, 7.58], [9.654, 0.772, 16.068], [1.766, 6.825, 7.717], [0.676, 10.342, 9.108], [6.324, 6.992, 7.655], [8.071, 4.573, 9.945], [2.744, 1.844, 12.16], [6.371, 1.542, 8.45], [6.106, 6.777, 6.05], [7.991, 2.981, 12.594], [8.414, 3.063, 7.728], [5.112, 5.533, 5.647], [1.905, 9.809, 10.01], [1.471, 6.856, 6.108], [6.391, 8.289, 9.957], [9.82, 9.703, 9.763], [4.819, 0.511, 5.306], [2.474, 7.934, 11.764], [8.879, 8.308, 6.987], [0.314, 6.315, 11.237], [3.632, 4.993, 7.693], [3.628, 3.132, 5.66], [4.486, 0.982, 18.096], [10.041, 2.828, 11.32], [9.405, 9.69, 11.343], [2.38, 0.18, 12.396], [1.202, 9.896, 6.053], [1.726, 8.403, 5.573], [8.4, 1.865, 11.489], [1.096, 9.805, 7.657], [4.09, 7.516, 8.736], [7.354, 10.024, 5.574], [8.542, 1.669, 9.848], [2.044, 2.561, 10.836], [0.571, 2.73, 10.077], [10.402, 6.494, 5.84], [4.278, 9.475, 22.113], [9.535, 9.47, 22.126], [5.425, 0.722, 22.547], [3.276, 9.554, 18.355], [1.697, 4.152, 18.869], [0.499, 2.47, 20.729], [1.862, 7.689, 15.155], [5.75, 5.974, 20.728], [5.421, 4.225, 22.543], [6.821, 2.528, 16.916], [4.274, 5.972, 22.113], [8.281, 2.471, 20.542], [6.036, 0.522, 16.826], [1.616, 0.722, 21.011], [7.132, 4.3, 18.992], [0.664, 8.306, 16.927], [9.822, 9.973, 17.154], [8.406, 5.922, 18.556], [0.501, 9.472, 20.73], [8.276, 5.974, 20.542], [2.044, 9.731, 16.811], [9.568, 4.286, 18.42], [5.197, 1.226, 15.161], [1.611, 7.721, 21.007], [3.189, 2.5, 18.476], [0.534, 3.866, 17.105], [7.094, 7.689, 18.934], [2.985, 0.727, 22.486], [8.432, 6.145, 15.255], [0.178, 7.717, 22.541], [3.219, 5.875, 18.293], [5.42, 7.723, 22.544], [4.393, 7.598, 18.618], [7.432, 0.686, 18.746], [8.239, 0.723, 22.504], [5.755, 7.657, 17.082], [4.275, 2.472, 22.115], [4.681, 9.384, 16.801], [3.024, 5.969, 20.524], [2.121, 2.561, 16.735], [1.612, 4.22, 21.008], [3.03, 9.483, 20.526], [4.214, 6.384, 16.45], [5.756, 9.475, 20.734], [8.125, 2.676, 18.374], [4.456, 5.864, 13.768], [2.981, 4.224, 22.482], [9.533, 2.468, 22.125], [0.496, 5.969, 20.725], [9.01, 6.395, 13.351], [8.236, 7.723, 22.499], [6.866, 4.223, 21.024], [0.178, 4.219, 22.543], [7.136, 9.249, 16.921], [3.028, 2.47, 20.525], [6.933, 4.994, 14.142], [2.982, 7.724, 22.476], [9.755, 2.101, 17.104], [8.369, 9.26, 18.44], [4.218, 4.214, 18.352], [9.53, 5.968, 22.124], [2.073, 0.721, 18.993], [8.235, 4.222, 22.498], [8.285, 9.48, 20.543], [2.896, 6.048, 14.996], [0.182, 0.72, 22.546], [1.824, 7.79, 18.586], [6.87, 0.724, 21.028], [9.622, 7.594, 18.237], [5.755, 2.473, 20.735], [6.865, 7.724, 21.025], [9.687, 4.715, 15.764], [6.449, 7.388, 14.904], [9.034, 4.859, 11.843], [2.497, 2.495, 13.565], [8.16, 0.857, 15.432], [2.59, 0.955, 15.258], [7.304, 6.139, 16.937], [0.298, 7.492, 13.568], [6.876, 2.625, 14.628], [1.841, 5.386, 16.608], [9.772, 7.637, 15.532]]}, "notes_on_the_results": {"known_limit": "Where our DFT code holds a lanthanide's 4f shell in the core, it uses pslibrary's PAW files with an added f projector. That projector was set by agreement with VASP, so a repeat in VASP isn't wholly independent. "}, "run_times": ["melt and quench of 2 cells with the learned potential PET-MAD, 64 runs (154 atoms): 2,703 to 4,880 s each on 4 vCPUs (AMD EPYC).", "r²SCAN relaxation in VASP, 128 runs (154 atoms): 825 to 3,685 s each on 16 vCPUs (AMD EPYC, Intel Xeon).", "HSE06 single point in VASP, 4 runs (154 atoms): 1,452 to 1,565 s each on 16 vCPUs (AMD EPYC)."]}